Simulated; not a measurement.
{"formula": "CaCrO4", "space_group": "Cmcm", "property": "electric field gradients and quadrupole couplings", "method": {"name": "r²SCAN", "program": "dft", "known_error": "In our tests on 74 crystals, 83 quadrupole couplings of various elements lay typically 10% from the measured ones, and within 25% four times in five, though small ones can be far off."}, "notes": ["The gradients are for atoms at rest. Vzz is the tensor's principal value of largest size. A coupling is the size of eQVzz/h, for the isotope's tabulated quadrupole moment Q (Stone, IAEA, INDC(NDS)-0833, 2021). A site's number counts its element's sites in the structure's order.", "The remaining notes are on the crystal's structure and ground state.", "In a chromate or an alkali metal's vanadate, the gap in r²SCAN can be too wide, as four were by 15 to 23% in our tests."], "values": {"sites": {"Ca": {"Vzz_1e21_V_per_m2": -2.21, "asymmetry": 0.29, "isotope": "43Ca", "quadrupole_coupling_size_MHz": 2.18, "highest_NQR_line_MHz": 0.463}, "Cr": {"Vzz_1e21_V_per_m2": 0.33, "asymmetry": 0.23, "isotope": "53Cr", "quadrupole_coupling_size_MHz": 1.18, "highest_NQR_line_MHz": 0.598}, "O1": {"Vzz_1e21_V_per_m2": 3.67, "asymmetry": 0.46, "Vzz_axis": "towards a neighbouring Cr", "isotope": "17O", "quadrupole_coupling_size_MHz": 2.27, "highest_NQR_line_MHz": 0.656}, "O2": {"Vzz_1e21_V_per_m2": 3.04, "asymmetry": 0.44, "Vzz_axis": "towards a neighbouring Cr", "isotope": "17O", "quadrupole_coupling_size_MHz": 1.88, "highest_NQR_line_MHz": 0.545}}}, "measured": ["Measured on CaCrO4 (I41/amd): quadrupole coupling 0.96 MHz (for Ca, for ⁴³Ca, by solid-state nuclear magnetic resonance, on a powder).", "Measured on CaCrO4 (I41/amd): quadrupole coupling 4.55 MHz (for Cr, for ⁵³Cr, at 295 K, by nuclear magnetic resonance)."], "structure": {"cell": {"a": 7.213, "b": 6.289, "c": 7.215}, "sites": [["Ca", "4c", 0, 0.128, 0.25], ["Cr", "4c", 0, 0.6358, 0.25], ["O", "8f", 0, 0.2074, 0.5682], ["O", "8g", 0.1821, 0.4807, 0.25]], "relaxed_in": "r²SCAN", "starting_structure": "a calculated one from the Open Quantum Materials Database"}, "ground_state": {"method": "r²SCAN", "program": "dft", "energy_above_hull_meV_per_atom": 22, "magnetic_order": "none"}, "notes_on_the_results": {"notes": ["By Löwdin's projections, O1's p orbital along the axis of Vzz holds 1.51 electrons, and the two across it 1.62 each on average; O2's p orbital along the axis of Vzz holds 1.50 electrons, and the two across it 1.62 each on average. These counts move charge from anions to cations, so they compare only between sites with like neighbours, and to about 0.03 electron. In our tests an imbalance of under 0.2 electron followed the gradient poorly.", "The remaining notes are on the crystal's structure and ground state.", "The crystal lies 22 meV per atom above another structure of this formula, a measured one (COD 1010939) in space group I4_1/amd."]}, "run_times": {"this_property": ["r²SCAN single point with electric field gradients (12 atoms, 240 k-points): 11 s on 4 vCPUs (AMD EPYC).", "r²SCAN single point (12 atoms, 240 k-points): 13 s on 4 vCPUs (AMD EPYC).", "Together these used 96 vCPU-seconds."]}}